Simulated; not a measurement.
{"formula": "Ti2As", "space_group": "Pnma", "property": "electric field gradients and quadrupole couplings", "method": {"name": "r²SCAN", "program": "dft", "known_error": "In our tests on 74 crystals, 83 quadrupole couplings of various elements lay typically 10% from the measured ones, and within 25% four times in five, though small ones can be far off."}, "notes": ["The gradients are for atoms at rest. Vzz is the tensor's principal value of largest size. A coupling is the size of eQVzz/h, for the isotope's tabulated quadrupole moment Q (Stone, IAEA, INDC(NDS)-0833, 2021). A site's number counts its element's sites in the structure's order."], "caution": "Some of these results are doubtful; see the notes after them.", "values": {"sites": {"Ti1": {"Vzz_1e21_V_per_m2": -1.6, "asymmetry": 0.46, "isotope": "49Ti", "quadrupole_coupling_size_MHz": 9.56, "highest_NQR_line_MHz": 2.0}, "Ti2": {"Vzz_1e21_V_per_m2": 1.4, "asymmetry": 0.97, "isotope": "49Ti", "quadrupole_coupling_size_MHz": 8.38, "highest_NQR_line_MHz": 1.61}, "As": {"Vzz_1e21_V_per_m2": 6.17, "asymmetry": 0.3, "Vzz_axis": "at 79° to its shortest bond (to Ti)", "isotope": "75As", "quadrupole_coupling_size_MHz": 46.4, "highest_NQR_line_MHz": 23.6}}}, "structure": {"cell": {"a": 6.621, "b": 3.521, "c": 8.202}, "sites": [["Ti", "4c", 0.0488, 0.25, 0.17], ["Ti", "4c", 0.1348, 0.25, 0.5627], ["As", "4c", 0.2455, 0.25, 0.8626]], "relaxed_in": "r²SCAN", "starting_structure": "a calculated one from the Open Quantum Materials Database"}, "ground_state": {"method": "r²SCAN", "program": "dft", "energy_above_hull_meV_per_atom": 0, "magnetic_order": "none"}, "notes_on_the_results": {"notes": ["By Löwdin's projections, As's p orbital along the axis of Vzz holds 1.32 electrons, and the two across it 1.33 each on average. These counts move charge from anions to cations, so they compare only between sites with like neighbours, and to about 0.03 electron. In our tests an imbalance of under 0.2 electron followed the gradient poorly.", "At Ti1 and Ti2, a coarser mesh of k-points may change the gradient by up to a quarter, or by 0.04 × 10²¹ V/m² where it is small.", "Where the asymmetry is near 1, Vzz's sign and axis say little."]}, "run_times": {"this_property": ["r²SCAN single point with electric field gradients (12 atoms, 960 k-points): 10 s on 16 vCPUs (AMD EPYC).", "r²SCAN single point with electric field gradients (12 atoms, 420 k-points): 25 s on 4 vCPUs (AMD EPYC).", "r²SCAN single point (12 atoms, 420 k-points): 38 s on 4 vCPUs (AMD EPYC).", "Together these used 6.9 vCPU-minutes."]}}